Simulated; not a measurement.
{"series": "Guests put into the same voids of amorphous Ti₄₇N₃₃O₂₀, in which only the guest changes", "guest": "Ta", "host": "amorphous Ti₄₇N₃₃O₂₀", "what": "One extra Ta atom, put in turn into each cell's roomiest void and the roomiest that lies 4.5 Å or more from that, and the lowest way that was found out of the place in which it comes to rest. That can be the site of a host atom, which it has pushed away. These are single hops, often uphill or with neighbours moving too, and not a path across the film.", "method": "Plane-wave PAW DFT in our DFT code, in neutral cells at the host's own lattice, with a Gaussian smearing of 0.1 eV and no vibrational terms. r²SCAN relaxed the atoms to about 0.025 eV/Å, and ran climbing-image elastic bands to 0.06, at the one k-point (¼, ¼, ¼) and without the program's default test that a top has only one unstable direction. Its energies are single points with a search for lower electronic states, on a shifted 2×2×2 mesh, with a smooth cutoff centred on 540 eV, and are extrapolated to no smearing. PBEsol and RPBE have the same structures, scaled to the host's volume in that functional, with no relaxation or search of their own, so a very low barrier can come out negative. They start from r²SCAN's state, or for a foreign guest from V to Ni afresh, with a moment on it.", "search": "The learned potential PET-MAD-S 1.6 let the guest fall, up to six times, to any lower state that it found within 2 Å or behind a barrier under 0.3 eV. It then pulled it in up to 16 directions until it rested in a well 2 Å or more away, and relaxed up to six of those paths. r²SCAN ran up to four of the lowest. From r²SCAN's start, another learned potential then made bands to up to 32 points around the guest, and r²SCAN ran up to three of the lowest. Where r²SCAN met a lower start, both searches proposed again from there, for up to six rounds in all. r²SCAN's lowest band from the last start that moves the guest 1.8 Å or more is given, with any that ends in a well preferred. In 1 of the voids a like guest's result pointed to a much lower path or site, so its path, or its whole structure with this guest in its place, was tried too, with more rounds from any lower start. ", "definitions": "The solution energy is the cell's with the guest, less the host's and that of an atom of the guest's element. Where the host relaxed to a lower state once the guest was taken out, that state is the reference (host_settled_by_eV). The barrier is the path's top over its start, and the top over the element is the sum of those two. Any settling of the glass along the path counts in its top and end. An element's reference is its crystal, relaxed in each functional: body-centred cubic Ta. A rate is (kT/h) exp(−barrier/kT), with that prefactor assumed, for a guest that is already at the start. It ignores the hop back, and so is no rate of diffusion. Neighbours lie within 0.45 Å of the sum of the two covalent radii. Charges and volumes are Bader's, and are null where the program warned of unstable basins at or beside the guest, and for Be, whose charges proved erratic. Moments are Hirshfeld's, and in a host that is otherwise no magnet a small one on the cell alone may be an artefact. atoms_near lists those within 3.6 Å of the guest, by their x, y and z from it in Å. band is at the one k-point, and gives each image's distance of the guest from its start in Å, and its energy in eV. Of the other bands, an unfinished one was usually stopped as too high, so its top is no saddle, and one to no well ends under 0.05 eV below its top. band's_warnings are the program's own codes. estimated_change_at_a_relaxed_volume_eV comes from the pressures and the bulk modulus, and isn't included in any value.", "lab_check": "This missed its check. It rests on three loose measurements of Cu's activation energy, with a mark of 25% on average. The last probably includes the energy of solution, and our mean top over the element is 58% under it. We found no value that we could use for amorphous Ta–N, Ta–Si–N, Ti–Si–N, W–N or a carbide. In 32 scored cases in metallic glasses the same barrier was on average 53% off, and too low in all. So these single hops' barriers and rates shouldn't be taken for those of long-range diffusion. No solution energy was checked.", "known_errors": "Sites differ, so in nitrides and carbides a case's mean solution energy has a standard error of about 0.24 eV (34% of its typical size), and its mean barrier one of 0.23 eV (18%). In other hosts those are 0.16 eV (26%) and 0.18 eV (16%). A missed path leaves a barrier too high, and a missed site leaves a solution energy too high and usually its barrier too low. A settling of the glass that no run exposed counts as binding, and leaves a solution energy too low. The later rounds of the search lowered the first round's top by over 0.1 eV in 161 of 791 voids. In 5% of hops the motion across the top is chiefly the host's, so the barrier of the guest's own step may differ. In 15 cases, a search twice as hard from another seed moved 90 solution energies by a mean of 0.24 eV (31% of their mean size): 22 down and 14 up by over 0.1 eV, and at worst by 2.0. It moved 88 barriers by a mean of 0.29 eV (22% of their mean size): 22 down and 24 up by over 0.1 eV, and at worst by 2.5. It moved those 15 cases' mean barriers by a mean of 0.16 eV (12% of their mean size). Going from the one k-point to the mesh moved 1309 barriers of voids and vacancies by a mean of 0.05 eV (5% of their mean size), and a 3×3×3 mesh then moved 16 voids' barriers by a mean of 0.02 eV (1% of their mean size). VASP's r²SCAN, on the same structures, differed from 23 barriers by a mean of 0.005 eV (0.5% of their mean size). The test of a top's order left 13 voids' barriers unchanged, 12 of them in metallic glasses. Three more, in trial cells of nitrides, gave no comparison, as the repeat found a lower start. No larger cell was tried.", "the_host": {"cells": "3 periodic cells with no surface, chosen from four or five for a low energy and no strong Bragg peak, though so small a cell can be partly ordered or demixed. Learned potentials quenched them from the melt (NEP89, under 1 GPa, at about 400 K/ps; PET-MAD-S 1.6 at about 700 K/ps), with springs to keep hot anions from pairing. The learned PET-MAD-S 1.6 annealed each briefly and kept whichever of 400 or more local disturbances, swaps of unlike atoms among them, lowered it, and r²SCAN relaxed it to about zero stress. Such a glass can still settle further, and a deposited film can be more porous, less pure or crystalline.", "atoms_in_a_cell": {"N": 40, "O": 24, "Ti": 56}, "in_r²SCAN_without_spin": {"density_g_cm3": 4.66, "one_cell's_rough_bulk_modulus_GPa": 180, "states_at_the_Fermi_level_per_eV_and_atom": 0.39, "mean_Bader_charges_e": {"N": -1.72, "O": -1.32, "Ti": 1.79}}}, "over_the_voids": {"solution_energy_eV": {"count": 6, "mean": {"r²SCAN": 0.45, "PBEsol": -0.15, "RPBE": 0.77}, "r²SCAN's_range": [-0.75, 1.74], "r²SCAN's_standard_error": 0.45, "methods'_agreement_beyond_0.05_eV": {"on_each_member's_sign": {"agree": 5, "disagree": 1}, "on_each_pair's_order": {"agree": 14, "disagree": 1}}}, "barrier_eV": {"count": 6, "mean": {"r²SCAN": 1.46, "PBEsol": 1.5, "RPBE": 1.38}, "r²SCAN's_range": [0.66, 2.14], "r²SCAN's_standard_error": 0.24, "methods'_agreement_beyond_0.05_eV": {"on_each_member's_sign": {"agree": 6, "disagree": 0}, "on_each_pair's_order": {"agree": 13, "disagree": 2}}}, "top_over_the_element_eV": {"count": 6, "mean": {"r²SCAN": 1.91, "PBEsol": 1.35, "RPBE": 2.14}, "r²SCAN's_range": [3.54], "r²SCAN's_standard_error": 0.4, "methods'_agreement_beyond_0.05_eV": {"on_each_member's_sign": {"agree": 6, "disagree": 0}, "on_each_pair's_order": {"agree": 12, "disagree": 3}}}}, "voids": [{"cell": 1, "solution_energy_eV": {"r²SCAN": -0.75, "PBEsol": -1.38, "RPBE": -0.4}, "barrier_eV": {"r²SCAN": 2.14, "PBEsol": 2.22, "RPBE": 1.99}, "top_over_the_element_eV": {"r²SCAN": 1.39, "PBEsol": 0.83, "RPBE": 1.58}, "end_over_start_eV": {"r²SCAN": 2.02, "PBEsol": 1.98, "RPBE": 1.9}, "log10_of_the_hop's_rate_per_s": {"100 °C": {"r²SCAN": -16.0, "PBEsol": -17.0, "RPBE": -13.9, "spread": 3.1}, "400 °C": {"r²SCAN": -2.9, "PBEsol": -3.4, "RPBE": -1.7, "spread": 1.7}}, "host_settled_by_eV": {"r²SCAN": 0.27}, "in_r²SCAN": {"start's_distance_from_the_void_Å": 0.6, "at_the_start": {"neighbours": {"N": {"count": 4, "shortest_Å": 2.09, "mean_Å": 2.16}, "O": {"count": 1, "shortest_Å": 2.17, "mean_Å": 2.17}, "Ti": {"count": 10, "shortest_Å": 2.75, "mean_Å": 3.03}}, "charge_e": 1.45, "volume_Å³": 14.6, "moment_μB": 0.0, "cell's_moment_μB": 0.0, "atoms_near": "N -1.28 1.25 1.08; N -0.98 -1.58 -1.03; N 0.22 -1.00 1.88; O -0.71 1.43 -1.48; N 1.35 -0.35 -1.78; Ti 1.49 1.63 -1.64; Ti 1.03 -2.26 -1.32; Ti -0.72 -2.64 0.81; Ti -1.61 -0.11 -2.39; Ti -0.66 0.56 2.78; Ti -0.56 2.98 0.13; Ti 3.03 -0.48 -0.60; Ti 2.01 -1.85 1.64; Ti 2.57 1.32 1.40; O 1.07 1.54 2.61; N 1.25 -3.27 0.49; Ti -3.02 -1.80 -0.51"}, "host_atoms_displaced_over_1_Å_at_the_start": {"N": 1, "Ti": 1}, "rise_in_the_cell's_pressure_on_insertion_GPa": -0.32, "estimated_change_at_a_relaxed_volume_eV": {"solution_energy": -0.02, "barrier": 0.03}, "at_the_top": {"neighbours": {"N": {"count": 5, "shortest_Å": 2.02, "mean_Å": 2.25}, "O": {"count": 1, "shortest_Å": 2.03, "mean_Å": 2.03}, "Ti": {"count": 9, "shortest_Å": 2.57, "mean_Å": 3.08}}, "charge_e": 2.1, "volume_Å³": 11.7, "moment_μB": 0.1, "cell's_moment_μB": 1.2}, "moving_most_across_the_top": "N, 2.8 Å from the guest", "at_the_end": {"neighbours": {"N": {"count": 5, "shortest_Å": 2.09, "mean_Å": 2.22}, "O": {"count": 2, "shortest_Å": 2.17, "mean_Å": 2.3}, "Ti": {"count": 8, "shortest_Å": 2.64, "mean_Å": 2.93}}, "charge_e": 2.0, "volume_Å³": 11.3, "moment_μB": 0.0, "cell's_moment_μB": 0.3}, "jump_Å": 1.83, "neighbours_left_behind": 6, "other_atoms_that_moved_over_1_Å": ["Ti 1.1"], "band": [[0.0, 0.0], [0.0, 0.14], [0.1, 0.52], [0.1, 0.81], [0.2, 1.09], [0.5, 1.72], [0.9, 2.05], [1.2, 2.06], [1.4, 2.19], [1.5, 2.0], [1.8, 2.01]], "band's_warnings": ["neb_end_point"], "other_bands'_tops_eV": ["3.06 (unfinished)", "3.16 (unfinished)", "3.31 (unfinished)", "3.48 (unfinished)", "3.74 (unfinished)", "4.01 (unfinished)"], "moved_with_spin": false, "rise_in_the_cell's_pressure_from_start_to_top_GPa": 0.93}}, {"cell": 1, "took_the_site_of_a_host_atom": "Ti", "solution_energy_eV": {"PBEsol": -0.64, "RPBE": 0.72}, "end_over_start_eV": {"PBEsol": 0.52, "RPBE": 0.31}, "log10_of_the_hop's_rate_per_s": {"100 °C": {"r²SCAN": -6.1, "PBEsol": -5.2, "RPBE": -1.9, "spread": 4.2}, "400 °C": {"r²SCAN": 2.6, "PBEsol": 3.1, "RPBE": 5.0, "spread": 2.4}}, "in_r²SCAN": {"start's_distance_from_the_void_Å": 2.3, "at_the_start": {"neighbours": {"N": {"count": 3, "shortest_Å": 1.89, "mean_Å": 2.02}, "O": {"count": 2, "shortest_Å": 2.0, "mean_Å": 2.17}, "Ti": {"count": 8, "shortest_Å": 2.75, "mean_Å": 3.0}}, "charge_e": 1.96, "volume_Å³": 12.9, "moment_μB": 0.0, "atoms_near": "N -1.73 0.29 -0.69; O 0.94 -1.03 -1.43; N 0.68 1.77 -0.79; N -0.62 0.65 1.93; O -0.55 -2.24 0.44; Ti -0.45 -1.54 2.23; Ti 0.28 2.53 1.14; Ti 1.45 0.74 -2.32; Ti 1.48 -2.51 0.22; Ti -2.42 1.46 0.90; Ti -1.23 2.10 -1.77; O 1.89 1.55 1.79; Ti 0.94 0.66 3.15; O -1.37 3.09 0.25; Ti -0.25 -1.25 -3.16; N -0.37 0.90 -3.29; N 3.29 0.73 -1.23"}, "host_atoms_displaced_over_1_Å_at_the_start": {"N": 3, "Ti": 2}, "rise_in_the_cell's_pressure_on_insertion_GPa": -1.84, "estimated_change_at_a_relaxed_volume_eV": {"solution_energy": -0.08, "barrier": 0.08}, "at_the_top": {"neighbours": {"N": {"count": 3, "shortest_Å": 1.91, "mean_Å": 2.02}, "O": {"count": 3, "shortest_Å": 2.04, "mean_Å": 2.25}, "Ti": {"count": 10, "shortest_Å": 2.64, "mean_Å": 3.26}}, "charge_e": 2.39, "volume_Å³": 11.0, "moment_μB": 0.0, "cell's_moment_μB": 1.6}, "moving_most_across_the_top": "O, 2.7 Å from the guest", "at_the_end": {"neighbours": {"N": {"count": 4, "shortest_Å": 1.97, "mean_Å": 2.11}, "O": {"count": 2, "shortest_Å": 2.1, "mean_Å": 2.12}, "Ti": {"count": 8, "shortest_Å": 2.74, "mean_Å": 2.96}}, "charge_e": 2.22, "volume_Å³": 10.7, "moment_μB": 0.0, "cell's_moment_μB": 0.8}, "jump_Å": 3.08, "neighbours_left_behind": 9, "other_atoms_that_moved_over_1_Å": ["O 1.3", "O 1.3", "N 1.1"], "band": [[0.0, 0.0], [0.1, 0.4], [0.8, 1.0], [1.6, 0.73], [1.7, 1.25], [2.0, 1.26], [2.1, 1.2], [2.2, 1.47], [2.4, 1.2], [2.8, 1.08], [3.1, 0.59]], "other_bands'_tops_eV": ["1.50", "2.20 (unfinished)", "2.23 (unfinished)", "2.23 (unfinished)"], "moved_with_spin": false, "rise_in_the_cell's_pressure_from_start_to_top_GPa": 1.84}}, {"cell": 2, "solution_energy_eV": {"r²SCAN": 1.58, "PBEsol": 1.01, "RPBE": 1.67}, "barrier_eV": {"r²SCAN": 1.96, "PBEsol": 2.0, "RPBE": 2.04}, "top_over_the_element_eV": {"r²SCAN": 3.54, "PBEsol": 3.02, "RPBE": 3.71}, "end_over_start_eV": {"r²SCAN": 0.29, "PBEsol": 0.2, "RPBE": 0.16}, "log10_of_the_hop's_rate_per_s": {"100 °C": {"r²SCAN": -13.5, "PBEsol": -14.2, "RPBE": -14.7, "spread": 1.2}, "400 °C": {"r²SCAN": -1.5, "PBEsol": -1.9, "RPBE": -2.1, "spread": 0.6}}, "host_settled_by_eV": {"r²SCAN": 0.09}, "in_r²SCAN": {"start's_distance_from_the_void_Å": 0.4, "at_the_start": {"neighbours": {"N": {"count": 2, "shortest_Å": 2.04, "mean_Å": 2.07}, "O": {"count": 4, "shortest_Å": 2.05, "mean_Å": 2.14}, "Ti": {"count": 8, "shortest_Å": 2.67, "mean_Å": 2.98}}, "charge_e": 1.97, "volume_Å³": 11.9, "moment_μB": 0.0, "atoms_near": "N -0.47 1.93 0.47; O 0.91 -1.83 0.05; O -1.17 0.26 -1.67; N -1.43 -0.84 1.29; O 0.94 0.31 1.96; O 1.25 1.16 -1.48; Ti -1.11 0.97 2.23; Ti 0.30 -1.77 2.12; Ti 1.69 2.01 1.01; Ti -2.55 -1.11 -0.63; Ti -0.46 2.33 -1.59; Ti 0.45 -0.17 -2.87; Ti 3.12 0.26 -1.32; O -3.36 0.73 -0.17; Ti 0.06 -3.29 -1.36"}, "host_atoms_displaced_over_1_Å_at_the_start": {}, "rise_in_the_cell's_pressure_on_insertion_GPa": 1.66, "estimated_change_at_a_relaxed_volume_eV": {"solution_energy": -0.03, "barrier": 0.02}, "at_the_top": {"neighbours": {"N": {"count": 1, "shortest_Å": 2.08, "mean_Å": 2.08}, "O": {"count": 3, "shortest_Å": 1.93, "mean_Å": 2.25}, "Ti": {"count": 10, "shortest_Å": 2.82, "mean_Å": 3.22}}, "charge_e": 1.26, "volume_Å³": 18.7, "moment_μB": 0.1, "cell's_moment_μB": 0.8, "atoms_near": "O 0.07 -1.92 -0.16; O 0.42 1.48 1.31; N -2.02 0.07 0.47; O 2.18 -1.20 1.27; Ti -1.62 1.89 1.32; Ti 1.97 -2.10 -0.67; Ti 1.03 2.79 -0.01; N -1.08 2.79 -0.36; Ti -1.59 -0.63 2.48; N 0.23 -0.34 3.10; Ti 2.31 0.98 -1.92; Ti -0.51 -2.42 -2.11; Ti -2.89 -0.19 -1.49; O 0.76 2.19 -2.37; O -1.78 1.21 -2.57; O 3.17 -0.60 -1.10; Ti -0.13 0.55 -3.43; N -1.68 -2.59 1.78; Ti -3.05 -1.83 0.49"}, "moving_most_across_the_top": "the guest", "at_the_end": {"neighbours": {"N": {"count": 3, "shortest_Å": 2.09, "mean_Å": 2.22}, "O": {"count": 3, "shortest_Å": 2.0, "mean_Å": 2.07}, "Ti": {"count": 8, "shortest_Å": 2.46, "mean_Å": 3.07}}, "charge_e": 2.23, "volume_Å³": 11.2, "moment_μB": 0.0}, "jump_Å": 2.47, "neighbours_left_behind": 9, "other_atoms_that_moved_over_1_Å": ["Ti 2.2"], "band": [[0.0, 0.0], [0.2, 0.21], [0.3, 1.43], [0.3, 1.18], [0.4, 1.55], [0.9, 1.81], [1.2, 1.67], [1.4, 2.03], [2.2, 1.31], [2.4, 0.88], [2.5, 0.38]], "other_bands'_tops_eV": ["2.56 (unfinished)", "2.63 (unfinished)", "2.63 (unfinished)", "2.63 (unfinished)", "2.87 (unfinished)", "3.28 (unfinished)"], "moved_with_spin": false, "rise_in_the_cell's_pressure_from_start_to_top_GPa": -0.3}}, {"cell": 2, "solution_energy_eV": {"r²SCAN": 1.74, "PBEsol": 1.36, "RPBE": 1.77}, "barrier_eV": {"r²SCAN": 0.9, "PBEsol": 0.76, "RPBE": 0.88}, "top_over_the_element_eV": {"r²SCAN": 2.64, "PBEsol": 2.12, "RPBE": 2.65}, "end_over_start_eV": {"r²SCAN": 0.62, "PBEsol": 0.56, "RPBE": 0.64}, "log10_of_the_hop's_rate_per_s": {"100 °C": {"r²SCAN": 0.7, "PBEsol": 2.7, "RPBE": 1.0, "spread": 2.0}, "400 °C": {"r²SCAN": 6.4, "PBEsol": 7.5, "RPBE": 6.6, "spread": 1.1}}, "in_r²SCAN": {"start's_distance_from_the_void_Å": 0.9, "at_the_start": {"neighbours": {"N": {"count": 2, "shortest_Å": 2.17, "mean_Å": 2.17}, "O": {"count": 3, "shortest_Å": 1.94, "mean_Å": 2.06}, "Ti": {"count": 10, "shortest_Å": 2.66, "mean_Å": 3.14}}, "charge_e": 1.55, "volume_Å³": 14.9, "moment_μB": 0.0, "cell's_moment_μB": 0.9}, "host_atoms_displaced_over_1_Å_at_the_start": {"O": 1}, "rise_in_the_cell's_pressure_on_insertion_GPa": 2.5, "estimated_change_at_a_relaxed_volume_eV": {"solution_energy": -0.14, "barrier": 0.08}, "at_the_top": {"neighbours": {"N": {"count": 2, "shortest_Å": 2.06, "mean_Å": 2.1}, "O": {"count": 4, "shortest_Å": 2.09, "mean_Å": 2.23}, "Ti": {"count": 9, "shortest_Å": 2.46, "mean_Å": 3.13}}, "charge_e": 1.92, "volume_Å³": 12.3, "moment_μB": 0.0, "cell's_moment_μB": 0.3, "atoms_near": "N 1.86 -0.43 -0.79; O -0.44 1.56 1.32; O 0.08 1.67 -1.27; O 0.48 -1.04 1.78; N -2.04 -0.37 0.52; Ti -1.93 1.18 -0.98; O -0.95 -2.03 -1.36; Ti 2.41 -0.65 1.18; Ti -1.36 -0.88 2.31; Ti 1.21 0.51 -2.60; Ti 1.16 -2.21 -1.80; O 2.20 1.19 1.98; O 1.00 -3.17 -0.03; Ti -2.82 -1.63 -0.72; Ti 0.83 2.58 2.35"}, "moving_most_across_the_top": "the guest", "at_the_end": {"neighbours": {"N": {"count": 2, "shortest_Å": 2.06, "mean_Å": 2.06}, "O": {"count": 4, "shortest_Å": 2.02, "mean_Å": 2.14}, "Ti": {"count": 9, "shortest_Å": 2.61, "mean_Å": 3.16}}, "charge_e": 2.2, "volume_Å³": 11.1, "moment_μB": 0.0, "cell's_moment_μB": 0.7}, "jump_Å": 2.14, "neighbours_left_behind": 6, "other_atoms_that_moved_over_1_Å": ["O 1.2"], "band": [[0.0, 0.0], [0.1, 0.13], [0.1, 0.18], [0.2, 0.15], [0.4, 0.18], [0.7, 0.61], [0.9, 0.33], [1.1, 0.52], [1.6, 0.89], [1.9, 0.68], [2.1, 0.61]], "other_bands'_tops_eV": ["0.92", "1.38 (unfinished)", "1.40 (unfinished)"], "moved_with_spin": false, "rise_in_the_cell's_pressure_from_start_to_top_GPa": -0.87}}, {"cell": 3, "solution_energy_eV": {"r²SCAN": 0.7, "PBEsol": 0.21, "RPBE": 1.08}, "barrier_eV": {"r²SCAN": 0.66, "PBEsol": 0.57, "RPBE": 0.75}, "top_over_the_element_eV": {"r²SCAN": 1.36, "PBEsol": 0.78, "RPBE": 1.83}, "end_over_start_eV": {"r²SCAN": 0.24, "PBEsol": 0.13, "RPBE": 0.05}, "log10_of_the_hop's_rate_per_s": {"100 °C": {"r²SCAN": 4.0, "PBEsol": 5.2, "RPBE": 2.8, "spread": 2.4}, "400 °C": {"r²SCAN": 8.2, "PBEsol": 8.9, "RPBE": 7.6, "spread": 1.3}}, "in_r²SCAN": {"start's_distance_from_the_void_Å": 0.8, "at_the_start": {"neighbours": {"N": {"count": 1, "shortest_Å": 2.05, "mean_Å": 2.05}, "O": {"count": 5, "shortest_Å": 1.93, "mean_Å": 2.17}, "Ti": {"count": 10, "shortest_Å": 2.85, "mean_Å": 3.1}}, "charge_e": 1.84, "volume_Å³": 13.0, "moment_μB": 0.0, "cell's_moment_μB": 0.8}, "host_atoms_displaced_over_1_Å_at_the_start": {"N": 1, "Ti": 2}, "rise_in_the_cell's_pressure_on_insertion_GPa": 0.1, "estimated_change_at_a_relaxed_volume_eV": {"solution_energy": 0.0, "barrier": -0.01}, "at_the_top": {"neighbours": {"N": {"count": 2, "shortest_Å": 2.28, "mean_Å": 2.36}, "O": {"count": 4, "shortest_Å": 1.97, "mean_Å": 2.24}, "Ti": {"count": 11, "shortest_Å": 2.75, "mean_Å": 3.14}}, "charge_e": 1.4, "volume_Å³": 15.1, "moment_μB": 0.0, "cell's_moment_μB": 1.4}, "moving_most_across_the_top": "the guest", "at_the_end": {"neighbours": {"N": {"count": 3, "shortest_Å": 2.04, "mean_Å": 2.14}, "O": {"count": 3, "shortest_Å": 1.99, "mean_Å": 2.12}, "Ti": {"count": 10, "shortest_Å": 2.75, "mean_Å": 3.19}}, "charge_e": 2.17, "volume_Å³": 11.4, "moment_μB": 0.0, "cell's_moment_μB": 1.7}, "jump_Å": 2.32, "neighbours_left_behind": 7, "other_atoms_that_moved_over_1_Å": ["Ti 2.2"], "band": [[0.0, 0.0], [0.4, 0.34], [0.8, 0.67], [1.1, 0.38], [1.2, 0.32], [1.5, 0.37], [1.6, 0.31], [1.6, 0.48], [1.9, 0.57], [2.3, 0.48], [2.3, 0.22]], "other_bands'_tops_eV": ["2.07 (unfinished)", "2.25 (unfinished)"], "moved_with_spin": false, "rise_in_the_cell's_pressure_from_start_to_top_GPa": -0.87}}, {"cell": 3, "doubts": ["Some of these results are doubtful; see the notes after them."], "solution_energy_eV": {"PBEsol": -1.48, "RPBE": -0.25}, "end_over_start_eV": {"PBEsol": 1.99, "RPBE": 1.45}, "log10_of_the_hop's_rate_per_s": {"100 °C": {"r²SCAN": -10.3, "PBEsol": -15.8, "RPBE": -7.4, "spread": 8.4}, "400 °C": {"r²SCAN": 0.3, "PBEsol": -2.8, "RPBE": 1.9, "spread": 4.7}}, "host_settled_by_eV": {"r²SCAN": 0.89}, "in_r²SCAN": {"start's_distance_from_the_void_Å": 0.8, "at_the_start": {"neighbours": {"N": {"count": 4, "shortest_Å": 2.02, "mean_Å": 2.14}, "O": {"count": 2, "shortest_Å": 2.07, "mean_Å": 2.4}, "Ti": {"count": 9, "shortest_Å": 2.81, "mean_Å": 3.04}}, "charge_e": 1.95, "volume_Å³": 12.8, "moment_μB": 0.0}, "host_atoms_displaced_over_1_Å_at_the_start": {"N": 7, "O": 8, "Ti": 6}, "rise_in_the_cell's_pressure_on_insertion_GPa": -0.63, "estimated_change_at_a_relaxed_volume_eV": {"solution_energy": 0.01, "barrier": -0.15}, "at_the_top": {"neighbours": {"N": {"count": 2, "shortest_Å": 1.95, "mean_Å": 2.02}, "O": {"count": 3, "shortest_Å": 2.03, "mean_Å": 2.19}, "Ti": {"count": 8, "shortest_Å": 2.72, "mean_Å": 3.03}}, "charge_e": 1.71, "volume_Å³": 14.3, "moment_μB": 0.0, "cell's_moment_μB": 0.2}, "moving_most_across_the_top": "the guest", "at_the_end": {"neighbours": {"N": {"count": 2, "shortest_Å": 2.01, "mean_Å": 2.04}, "O": {"count": 3, "shortest_Å": 2.08, "mean_Å": 2.16}, "Ti": {"count": 9, "shortest_Å": 2.59, "mean_Å": 3.06}}, "charge_e": 1.58, "volume_Å³": 14.5, "moment_μB": 0.0, "cell's_moment_μB": 1.1}, "jump_Å": 2.68, "neighbours_left_behind": 10, "other_atoms_that_moved_over_1_Å": ["N 1.1"], "band": [[0.0, 0.0], [0.1, 0.04], [0.6, 0.34], [1.1, 0.09], [1.3, 0.31], [2.0, 1.32], [2.1, 1.5], [2.1, 1.45], [2.5, 1.69], [2.7, 1.69], [2.7, 1.62]], "other_bands'_tops_eV": ["1.75", "1.98 (unfinished)", "4.11 (unfinished)", "3.30 (unfinished)"], "moved_with_spin": false, "rise_in_the_cell's_pressure_from_start_to_top_GPa": 2.51}, "notes_on_the_results": {"doubts": ["The host settled by 0.9 eV around this guest, so its cell is no longer quite the one that other guests met."]}}], "run_times": ["a search for paths on the learned potential PET-MAD-S 1.6 (121 atoms): 5,518 s on 16 vCPUs (AMD EPYC).", "r²SCAN relaxations and elastic bands in our DFT code, for a guest in a void, 17 runs (121 atoms): 38 to 137 s each on one H100.", "searches for saddles and their ends with a learned potential, and not DFT, 7 runs (121 atoms): 69 to 193 s each on one shared H100.", "a search for paths on the learned potential PET-MAD-S 1.6, 3 runs (121 atoms): 1,729 to 3,070 s each on 4 vCPUs (AMD EPYC, Intel Xeon).", "searches for lower electronic states, and single points in r²SCAN, PBEsol and RPBE, in our DFT code, 9 runs (120 to 121 atoms): 44 to 228 s each on one H100.", "r²SCAN relaxation of an element's crystal in our DFT code (1 atoms): 19 s on 8 vCPUs (AMD EPYC).", "PBEsol relaxation of an element's crystal in our DFT code (1 atoms): 14 s on 8 vCPUs (AMD EPYC).", "RPBE relaxation of an element's crystal in our DFT code (1 atoms): 14 s on 8 vCPUs (AMD EPYC).", "searches for lower electronic states, and single points in r²SCAN, PBEsol and RPBE, in our DFT code, 3 runs (120 atoms): 40 to 101 s each on one H200."]}